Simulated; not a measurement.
{"formula": "Ba2SrCaSb2O", "space_group": "Immm", "property": "orbital make-up of the electronic states", "method": {"name": "r²SCAN+rVV10, with Löwdin's projections of the states", "program": "our DFT code", "known_error": "In our tests on 61 crystals, our DFT code and VASP agreed within 0.05 eV on a centre and 1 point on a share nine times in ten, but another choice of orbitals often changes a share by 10 to 60% of itself, and typically moves a centre by 0.1 eV, or by 0.3 for an early metal's d and 0.7 for a metal's p."}, "notes": ["Our DFT code projects the states on free atoms' orbitals, made orthogonal by Löwdin's method, and our own script averages over energy, so counts and shares are approximate.", "A shell's centre is the mean energy of the middle 80% of its filled states, over all its element's atoms, and its marks are the means around their 10% and 90% points. Its count includes its share of the bonds, so a formally empty shell has one too.", "What a shell has below the lowest energy that is counted, as in the 2s bands of N, O and F, is left out, so its count can be short.", "Energies are from the valence-band top, and states are counted down to −12 eV, or −17 for Ba 5p and Sb 5s. A shell may have gaps between its marks, so its centre is a mean and needn't be a level. Weight in a distant band can pull a mark far out, and the centre too.", "The shares of the highest filled and the lowest empty state are means over any states that are degenerate with them. Those within 0.3 eV can differ, since a flatter band nearby can outweigh that state.", "The rest of the states lies in shells that aren't named, such as most elements' outer s, or in no orbital, as between the atoms. Most metals' empty p shells aren't projected on, so their neighbours' counts and shares take in part of that weight.", "The empty d shells of Ba, Sr and Ca are projected on for the shares, and not for the counts.", "The d shells of Ba, Sr and Ca are wide enough to take in part of the neighbours' states, so their weight in the filled states can be too high.", "These states are calculated without spin–orbit coupling, which would split Ba 5p and Sb 5p.", "The remaining notes are on the crystal's structure and ground state.", "Without spin–orbit coupling, a narrow gap in r²SCAN+rVV10 of a compound of Sb, Te, Hg or Tl can be too wide as well as too narrow.", "With spin–orbit coupling a gap in r²SCAN+rVV10 is usually too narrow, so it needn't be nearer the real one than the gap without."], "structure": {"cell": {"a": 4.924, "b": 5.021, "c": 17.775}, "sites": [["Ba", "4i", 0, 0, 0.3338], ["Sr", "2b", 0, 0.5, 0.5], ["Ca", "2d", 0.5, 0, 0.5], ["Sb", "4i", 0, 0, 0.1302], ["O", "2c", 0.5, 0.5, 0]], "relaxed_in": "r²SCAN+rVV10", "starting_structure": "a calculated one from the Open Quantum Materials Database"}, "values": {"filled_shells": {"Ba 5p": {"electrons_per_atom": 6.0, "centre_eV": -13.46, "lower_mark_eV": -13.6, "upper_mark_eV": -13.3}, "Sb 5s": {"electrons_per_atom": 1.8, "centre_eV": -8.12, "lower_mark_eV": -8.3, "upper_mark_eV": -8.0}, "Sb 5p": {"electrons_per_atom": 4.9, "centre_eV": -1.26, "lower_mark_eV": -2.0, "upper_mark_eV": -0.7}, "O 2p": {"electrons_per_atom": 5.4, "centre_eV": -3.18, "lower_mark_eV": -3.7, "upper_mark_eV": -2.4}}, "shares_within_0.3_eV_of_the_valence_band_top_percent": {"Sb 5p": 84, "Ba 5d": 8, "O 2p": 2, "Sr 4d": 1, "Ca 3d": 1, "the rest": 4}, "shares_within_0.3_eV_of_the_conduction_band_bottom_percent": {"Ba 5d": 76, "Sb 5p": 7, "Ca 3d": 6, "Sr 4d": 6, "the rest": 5}, "shares_of_the_highest_filled_state_percent": {"Sb 5p": 94, "O 2p": 2, "the rest": 4}, "shares_of_the_lowest_empty_state_percent": {"Ba 5d": 80, "Sr 4d": 7, "Ca 3d": 7, "the rest": 5}}, "ground_state": {"method": "r²SCAN+rVV10", "program": "our DFT code", "energy_above_hull_meV_per_atom": 9, "magnetic_order": "none"}, "notes_on_the_results": {"notes": ["The highest energy at which Ba 5p holds most of the states is −13.30 eV, and the next band begins 4.65 eV above that."]}, "run_times": {"this_property": ["Our DFT code, r²SCAN+rVV10 single point with density of states, 2 runs (7 atoms, 6×6×6 k-mesh, 12×12×12 k-mesh for the density of states): 19 to 32 s each on 16 vCPUs (AMD EPYC).", "Of these, the runs added for the analysis of the shells (methods run: r²SCAN+rVV10) used 8.5 vCPU-minutes.", "Of these, the runs added for the analysis of the band edges (methods run: r²SCAN+rVV10) used 5.1 vCPU-minutes.", "A calculation may also rest on runs that weren't added for it."]}}